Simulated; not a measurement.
{"formula": "Ti4GeSe8", "space_group": "R-3m", "property": "Bader charges", "method": {"name": "r²SCAN, with Bader's analysis of the density", "program": "our DFT code", "known_error": "In our tests on over 100 crystals, our DFT code's and VASP's mean charges of an element differed by 0.01 e in the median, and by about 0.3 e at most, in perchlorates, where our DFT code's match a calculation with all the electrons."}, "notes": ["Sites are numbered by element in the order of the structure's list, and are given only where an element's atoms differ by 0.05 e or more.", "A Bader charge is not an oxidation state: in a salt it's usually smaller, and in an alloy it also counts how the atoms share the space.", "Our own script averages the atoms' charges, and gives any maximum of the density on a bond between two like atoms of a non-metal or metalloid to those atoms.", "Electrons between the atoms, as in an electride, count as an atom's unless the density has a maximum there.", "The remaining notes are on the crystal's structure and ground state.", "Without a U, r²SCAN can turn an insulating sulfide or selenide with moments into a metal, as r²SCAN did GaV₄S₈ in our tests, though most such metals had no gap in HSE06 either.", "r²SCAN can give a metal moments that are too large, or that the real one lacks, and can choose the wrong order."], "caution": "The crystal's structure or ground state is in some doubt; see the notes after the results.", "structure": {"cell": {"a": 7.207, "c": 19.749}, "sites": [["Ti", "3a", 0, 0, 0], ["Ti", "9e", 0.5, 0, 0], ["Ge", "3b", 0, 0, 0.5], ["Se", "6c", 0, 0, 0.2576], ["Se", "18h", 0.1663, 0.8337, 0.078]], "relaxed_in": "r²SCAN", "starting_structure": "a calculated one from the Alexandria database"}, "values": {"mean_charges_e": {"Ti": 1.66, "Ge": 0.92, "Se": -0.95}, "charges_of_unlike_sites_e": {"Ti1": 1.61, "Ti2": 1.68}, "mean_basin_volumes_Å3": {"Ti": 10.0, "Ge": 16.5, "Se": 30.0}}, "ground_state": {"method": "r²SCAN", "program": "our DFT code", "energy_above_hull_meV_per_atom": 73, "magnetic_order": "ferromagnetic", "kind_of_order_is_decided_in_this_method": false}, "notes_on_the_results": {"notes": ["The remaining notes are on the crystal's structure and ground state.", "The magnetic order is undecided, since the lowest states are too close to rank with confidence."]}, "run_times": {"this_property": ["Our DFT code, r²SCAN single point with Bader charges (13 atoms, 400 k-points, spin-polarised): 54 s on 16 vCPUs (Intel Xeon)."]}}